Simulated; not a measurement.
{"formula": "Al", "space_group": "Fm-3m", "property": "relaxed structure and ground state", "method": {"name": "AM05", "program": "VASP 6.6.1", "in_general": "The crystal is relaxed with density functional theory in VASP, a plane-wave PAW code, using AM05, a GGA functional, with spin. DFT starts from a learned potential's guess (PET-MAD or PET-OMat) where that lies near the starting structure, and from the starting structure too where the guess goes far. A few collinear magnetic orders are tried wherever a moment survives, and the relaxation keeps the starting symmetry unless such an order lowers it. All this is at 0 K, for perfectly ordered crystals, without zero-point energy, spin–orbit coupling, a Hubbard U or long-range dispersion forces. VASP gives the energies, forces and stresses, and our own optimiser moves the atoms and the cell, with the stress corrected for the finite cutoff."}, "structure": {"cell": {"a": 4.007}, "sites": [["Al", "4a", 0, 0, 0]], "relaxed_in": "AM05", "starting_structure": "a measured one from the Crystallography Open Database", "before_relaxation": {"space_group": "Fm-3m", "cell": {"a": 4.05}, "sites": [["Al", "4a", 0, 0, 0]]}}, "values": {"volume_Å3_per_atom": 16.08, "density_g_per_cm3": 2.79, "formation_energy_eV_per_atom": 0.0, "band_gap_eV": 0.0, "magnetic_order": "none"}, "measured": ["Measured at 298 K: a = 4.050 Å (Straumanis, Journal of Applied Physics, 1949; COD 9012002). The relaxed volume is 3.1% smaller."], "notes_on_the_results": {"notes": ["Relaxed Al: space group Fm-3m, 1 atom in the primitive cell, 16.08 Å³ per atom, 2.79 g/cm³", "Neighbours: Al has 12 Al at 2.83 Å [cuboctahedron].", "Formation energy: 0.000 eV per atom, from fcc Al (space group Fm-3m).", "Magnetism: no moments survive from a start with parallel spins.", "Band gap (AM05): none, so it is a metal. The density of states at the Fermi level, averaged over about 0.1 eV, is 0.41 per eV per atom."]}, "run_times": {"this_calculation": ["VASP, AM05 single point (1 atom, 7×7×7 k-mesh, spin-polarised, light settings): 4 s on 16 vCPUs (AMD EPYC).", "The learned potential PET-OMat, finite-difference Hessian to precondition DFT's relaxation, 2 runs (1 atom): 10 to 12 s each on 4 vCPUs (AMD EPYC).", "VASP, AM05 relaxation, 2 runs (1 atom, 3 steps): 11 s (14×14×14 k-mesh) and 14 s (19×19×19 k-mesh) on 16 vCPUs (AMD EPYC).", "VASP, AM05 single point with band energies (1 atom, 14×14×14 k-mesh, bands at 232 k-points): 7 s on 16 vCPUs (AMD EPYC).", "Together these used 11 vCPU-minutes."]}}